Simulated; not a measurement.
{"formula": "NiCu3", "space_group": "Cmmm", "property": "Bader charges", "method": {"name": "r²SCAN, with Bader's analysis of the density", "program": "our DFT code", "known_error": "In our tests on over 100 crystals, our DFT code's and VASP's mean charges of an element differed by 0.01 e in the median, and by about 0.3 e at most, in perchlorates, where our DFT code's match a calculation with all the electrons."}, "notes": ["A Bader charge is not an oxidation state: in a salt it's usually smaller, and in an alloy it also counts how the atoms share the space.", "Our own script averages the atoms' charges, and gives any maximum of the density on a bond between two like atoms of a non-metal or metalloid to those atoms.", "Electrons between the atoms, as in an electride, count as an atom's unless the density has a maximum there."], "caution": "The crystal's structure or ground state is in some doubt; see the notes after the results.", "structure": {"cell": {"a": 2.638, "b": 4.118, "c": 8.248}, "sites": [["Ni", "2a", 0, 0, 0], ["Cu", "2d", 0, 0, 0.5], ["Cu", "4l", 0, 0.5, 0.2471]], "relaxed_in": "r²SCAN", "starting_structure": "a calculated one from the Materials Project"}, "values": {"mean_charges_e": {"Ni": -0.05, "Cu": 0.02}, "mean_basin_volumes_Å3": {"Ni": 11.2, "Cu": 11.2}}, "ground_state": {"method": "r²SCAN", "program": "our DFT code", "energy_above_hull_meV_per_atom": 61, "magnetic_order": "ferromagnetic", "kind_of_order_is_decided_in_this_method": false}, "notes_on_the_results": {"notes": ["The remaining notes are on the crystal's structure and ground state.", "Another structure of this formula, one built by analogy with a form of PdCu₃, in space group P4/mmm, lies 36 meV per atom below the crystal.", "The magnetic order is undecided, since the lowest states are too close to rank with confidence. DFT often gives a metal weak moments that the real one lacks, so this one's may not be real."]}, "run_times": {"this_property": ["Our DFT code, r²SCAN single point with Bader charges (4 atoms, 4,608 k-points, spin-polarised): 47 s on 16 vCPUs (AMD EPYC)."]}}